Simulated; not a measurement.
{"formula": "CsKReS4", "space_group": "P2_1/m", "property": "band gap", "method": {"name": "HSE06, without phonons or spin–orbit coupling", "program": "dft", "known_error": "In our one test on a magnet of a 4d or 5d metal HSE06's gap was about 2 eV wider than the measured one, and in 44 magnetic insulators of 3d metals it missed by 0.7 eV on average."}, "notes": ["The least direct gap is taken within one spin.", "HSE06's band edges were sought on its k-mesh, at points where the ground state's bands lie at or near their edges, and where its own levels pointed to a narrower gap. So a place that symmetry doesn't fix is usually taken from those bands, and is only rough.", "HSE06 with spin–orbit coupling isn't set up here for magnets.", "Spin–orbit coupling, which is left out, may change this gap.", "An atomic sphere holds only a third to three quarters of a 4d or 5d ion's spin.", "Coordinates of k are in the reciprocal axes of the conventional cell.", "The remaining notes are on the crystal's structure and ground state.", "The magnetic orders were compared without spin–orbit coupling, which is strong on Re, and can change which is lowest.", "r²SCAN+rVV10 can give a metal moments that are too large, or that the real one lacks, and can choose the wrong order."], "caution": "Some of these results are doubtful; see the notes after them.", "structure": {"cell": {"a": 6.438, "b": 6.889, "c": 9.738, "beta": 107.21}, "sites": [["Cs", "2e", 0.2308, 0.25, 0.1099], ["K", "2e", 0.8012, 0.25, 0.5096], ["Re", "2e", 0.3787, 0.25, 0.7191], ["S", "2e", 0.2952, 0.25, 0.4839], ["S", "2e", 0.7288, 0.25, 0.8166], ["S", "4f", 0.2369, 0.5049, 0.786]], "relaxed_in": "r²SCAN+rVV10", "starting_structure": "a calculated one from the Alexandria database"}, "values": {"band_gap_eV": 0.59, "gap_type": "indirect", "valence_top_at": "near k = (0.33, 0.33, −0.17)", "conduction_bottom_at": "zone-boundary point k = (0.5, 0, 0)", "least_direct_gap_eV": 0.63, "least_direct_gap_at": "zone-boundary point k = (0.5, 0, 0)", "band_gap_with_spin_orbit_eV": null, "sizes_of_the_largest_moments_within_atomic_spheres_μB": {"Re": 0.46}}, "ground_state": {"method": "r²SCAN+rVV10", "program": "dft", "energy_above_hull_meV_per_atom": 17, "band_gap_eV": 0.0, "band_gap_with_spin_orbit_eV": 0.0, "magnetic_order": "ferromagnetic", "kind_of_order_is_decided_in_this_method": false}, "notes_on_the_results": {"notes": ["Both edges belong to the majority spin.", "HSE06's state is the lower of two that were found with the d or f orbitals filled differently, by 2 meV per atom.", "HSE06 can hold up moments and open a false gap in a compound of a 4d or 5d metal that is really a metal, as many ruthenates and molybdates are.", "The structure was relaxed as a metal's, since r²SCAN+rVV10 leaves it no gap.", "The remaining notes are on the crystal's structure and ground state.", "The magnetic order is undecided, since the lowest states are too close to rank with confidence."]}, "run_times": {"this_property": ["HSE06 single point with band energies, 3 runs (14 atoms, 36 k-points, spin-polarised): from 72 s to 96 s (both of those: bands at 15 k-points) on 32 vCPUs (Intel Xeon), summing to 4.4 min.", "PBEsol+U single point (14 atoms, 12 k-points, spin-polarised): 30 s on 4 vCPUs (Intel Xeon).", "PBEsol+U search for the lowest filling of the orbitals (14 atoms, 12 k-points, spin-polarised, light settings): 3.8 min on 4 vCPUs (Intel Xeon).", "PBEsol+U single point (14 atoms, 12 k-points, spin-polarised): 14 s on 4 vCPUs (Intel Xeon).", "Together these used 2.6 vCPU-hours."]}}